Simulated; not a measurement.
{"formula": "YMg3Zn8", "space_group": "R3m", "property": "Bader charges", "method": {"name": "r²SCAN, with Bader's analysis of the density", "program": "our DFT code", "known_error": "In our tests on over 100 crystals, our DFT code's and VASP's mean charges of an element differed by 0.01 e in the median, and by about 0.3 e at most, in perchlorates, where our DFT code's match a calculation with all the electrons."}, "notes": ["Sites are numbered by element in the order of the structure's list, and are given only where an element's atoms differ by 0.05 e or more.", "A Bader charge is not an oxidation state: in a salt it's usually smaller, and in an alloy it also counts how the atoms share the space.", "Our own script averages the atoms' charges, and gives any maximum of the density on a bond between two like atoms of a non-metal or metalloid to those atoms.", "Electrons between the atoms, as in an electride, count as an atom's unless the density has a maximum there."], "structure": {"cell": {"a": 5.217, "c": 25.751}, "sites": [["Y", "3a", 0, 0, 0], ["Mg", "3a", 0, 0, 0.1259], ["Mg", "3a", 0, 0, 0.498], ["Mg", "3a", 0, 0, 0.6199], ["Zn", "3a", 0, 0, 0.3113], ["Zn", "3a", 0, 0, 0.8124], ["Zn", "9b", 0.1654, 0.8346, 0.3973], ["Zn", "9b", 0.1669, 0.8331, 0.8934]], "relaxed_in": "r²SCAN", "starting_structure": "a calculated one from the Alexandria database"}, "values": {"mean_charges_e": {"Y": 1.47, "Mg": 1.53, "Zn": -0.76}, "charges_of_unlike_sites_e": {"Zn1": -0.85, "Zn2": -0.72, "Zn3": -0.73, "Zn4": -0.76}, "mean_basin_volumes_Å3": {"Y": 16.4, "Mg": 6.9, "Zn": 20.6}}, "ground_state": {"method": "r²SCAN", "program": "our DFT code", "energy_above_hull_meV_per_atom": 31, "magnetic_order": "none"}, "run_times": {"this_property": ["Our DFT code, r²SCAN single point with Bader charges (12 atoms, 500 k-points): 23 s on 4 vCPUs (AMD EPYC)."]}}